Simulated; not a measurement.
{"formula": "Rb3AmV2O8", "space_group": "P-3m1", "property": "refractive index and optical absorption", "method": {"name": "r²SCAN by independent particles, moved to HSE06's gap, without excitons, local fields, phonons or spin–orbit coupling", "program": "dft", "known_error": "We have no test on magnets, and in our tests on 54 other crystals with direct gaps over 1.2 eV, it missed the refractive index measured below the gap by 3% on average."}, "notes": ["Spin–orbit coupling, which is left out, splits a partly filled f shell, and may change the gap and this spectrum markedly.", "The onsets share the error of HSE06's gap. We have no test on such magnets, and in our tests on four magnetic dioxides of actinides HSE06 missed the measured gap by 0.3 eV on average.", "The remaining notes are on the crystal's structure and ground state.", "Nearly all the compounds of Am from which the hull is built are copies of like elements' compounds, so a missing competing phase is likelier than usual.", "A partly filled 5f shell has several states in r²SCAN, and a calculation can end in one that is up to 0.1 eV per atom above the lowest, with another gap and another ranking of the magnetic orders. In our tests against measurement, r²SCAN bound trivalent americium too weakly, by about 0.8 eV for each Am atom, and tetravalent by 0.4. So it can make americium divalent where it really isn't.", "The ground state's moments on americium are the spins alone, without the orbital moments that spin–orbit coupling brings. In trivalent americium, the usual kind, the orbital moment cancels the spin, so americium may really have no moment.", "r²SCAN puts the filled 5f levels of americium too high and the empty ones too low, so the real gap may be much wider than r²SCAN's, as it was by 1.5 to 2 eV in our tests of three dioxides.", "The ground state's two gaps alone don't show whether spin–orbit coupling has inverted the bands.", "With spin–orbit coupling a gap in r²SCAN is usually too narrow, unless the bands are inverted, so it needn't be nearer the real one than the gap without.", "r²SCAN can choose the wrong magnetic order, or give one to a crystal that really has none."], "caution": "Some of these results are doubtful; see the notes after them.", "values": {"refractive_index_at_long_wavelengths": 1.82, "electronic_permittivity": 3.31, "refractive_index_at_589_nm": 1.86, "refractive_index_at_589_nm_by_polarisation": {"across c": 1.87, "along c": 1.86}, "birefringence_at_long_wavelengths": 0.005, "birefringence_at_589_nm": 0.011, "abbe_number": 22, "onset_of_direct_absorption_at_1_per_μm_eV": 3.21, "onset_above_band_gap_eV": 0.04, "onset_of_direct_absorption_at_10_per_μm_eV": 3.27, "direct_absorption_at_589_nm_per_μm": 0, "efficiency_of_an_ideal_solar_cell_0.5_μm_thick_by_direct_absorption_percent": 1.5}, "structure": {"cell": {"a": 6.099, "c": 7.861}, "sites": [["Rb", "1a", 0, 0, 0], ["Rb", "2d", "1/3", "2/3", 0.3046], ["Am", "1b", 0, 0, 0.5], ["V", "2d", "1/3", "2/3", 0.7494], ["O", "2d", "1/3", "2/3", 0.959], ["O", "6i", 0.1787, 0.8213, 0.6734]], "relaxed_in": "r²SCAN", "starting_structure": "a guess, made by putting other elements into another crystal's structure, with its cell estimated from like compounds, by learned potentials and a fit to DFT's volumes"}, "ground_state": {"method": "r²SCAN", "program": "dft", "energy_above_hull_meV_per_atom": 0, "magnetic_order": "ferromagnetic", "kind_of_order_is_decided_in_this_method": false}, "notes_on_the_results": {"notes": ["Every transition is moved up by 2.51 eV, which makes the least direct gap 3.21 eV, as in HSE06. The band gap in HSE06 is 3.17 eV, and without phonons nothing is absorbed between the two.", "The transition across r²SCAN's least direct gap, at M, is forbidden or nearly so: its Kane energy 2|p|²/m is under 0.01 eV. No transition at that point up to 3.0 eV higher has a mean Kane energy of 1 eV. But absorption is strong just above that gap, so the transition across the least direct gap doesn't describe the edge.", "Some polarisation reaches 1 per μm at 3.21 eV, but from 3.48 to 4.47 eV none does, and only at 4.49 eV do they all. By axis, it is first reached at 3.21 eV across c and 4.47 eV along c. In between, the strongest absorption falls back to 0.00 per μm, at 3.57 eV.", "Up to 10 eV, the mean ε₂, smoothed by 0.1 eV, has 5 peaks, of which the lowest in energy and the most prominent are 0.85 at 3.3 eV, 1.2 at 4.7 eV, 3.4 at 7.1 eV and 3.6 at 8.1 eV.", "Sunlight (AM1.5G) offers 1.1 mA/cm² above the band gap of 3.17 eV, of which a film 500 nm thick on a mirror, with no reflection at its front, absorbs 0.6. With only the radiative loss of a perfect absorber with that gap, a film's efficiency would be 1.5%. That is as uncertain as the absorption near the edge.", "The shift exceeds the gap that it corrects, so the strength of the absorption near the edge is uncertain. Where that absorption is strong, the index is uncertain too, even at long wavelengths. In a magnet one shift for all transitions is crude, and those within an ion's own shell, which colour many such crystals, are missing. With Am, spin–orbit coupling could lower the edge by anything from almost nothing to about 1.2 eV, and no value from this spectrum is corrected for that. If p, d or f levels of Am form a band edge, spin–orbit coupling mixes them, which can brighten a weak or forbidden transition, though not one that parity forbids, and can shrink the spread between polarisations. r²SCAN misplaces the f levels of Am, so the transitions from or to them are unreliable.", "A weaker band lies below the main absorption, and the onset at 1 per μm may be either's.", "The remaining notes are on the crystal's structure and ground state.", "The magnetic order is undecided, since the lowest states are too close to rank with confidence."]}, "run_times": {"this_property": ["HSE06 single point with band energies, 2 runs (14 atoms, 36 k-points, bands at 4 k-points, spin-polarised): 75 s to 3.4 min each on 16 vCPUs.", "PBEsol+U single point, 2 runs (14 atoms, 18 k-points, spin-polarised): 11 to 12 s each on 4 vCPUs (Intel Xeon).", "PBEsol+U search for the lowest filling of the orbitals (14 atoms, 18 k-points, spin-polarised, light settings): 66 s on 4 vCPUs (Intel Xeon).", "r²SCAN single point with independent-particle optics, 2 runs (14 atoms, 288 k-points, spin-polarised): 41 s (1 k-point for the optics, 42 empty bands) and 2.3 min (73 empty bands, k·p interpolation between the k-points) on 16 vCPUs.", "Together these used 2.1 vCPU-hours."]}}